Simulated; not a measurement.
{"formula": "Rb3Dy3NpS8", "space_group": "R-3m", "property": "relaxed structure and formation energy", "method": {"name": "r²SCAN+rVV10", "program": "Our DFT code, and our DFT code for spin–orbit coupling", "known_error": "On compounds of Pa to Cm in our tests, with or without rVV10, it missed over 50 measured formation enthalpies by 0.07 to 0.08 eV per atom and 147 volumes by 2.2% on average."}, "notes": ["A learned potential took the relaxation's first steps, and DFT finished it. No distortion of lower symmetry was looked for, except any that an order of spins or orbitals brings, so the crystal may be unstable against one.", "The values with spin–orbit coupling rest on a further run, with no atom moved and the spins started along c. All the others leave it out. With Pa to Cm we haven't tested the coupling's effect on the formation energy against measurement, and it can differ much between functionals and between programs.", "The hull is built from a list of measured and predicted phases of these elements, in the same method. Most of those were relaxed by a learned potential and then loosely by DFT, which in a few left the potential's cell as it was.", "A label such as S1 counts that element's sites, in the structure's order.", "Our list of phases has no other structure of this formula, so none was compared.", "Dy is calculated as trivalent, with its 4f electrons held in the core, so their moment and levels are left out. Its PAW file is pslibrary's, regenerated with an added f projector that was set by agreement with VASP.", "A partly filled 5f shell has several states in r²SCAN, and a calculation can end in one that is up to 0.1 eV per atom above the lowest, with another gap and another ranking of the magnetic orders.", "The moments on neptunium are the spins alone, without the orbital moment, which opposes the spin and is usually as large or larger. The real moments on neptunium, and their order, may be quite different, or they may vanish.", "Neptunium has no stable isotope, so this crystal is radioactive.", "With spin–orbit coupling a gap in r²SCAN+rVV10 is usually too narrow, so it needn't be nearer the real one than the gap without.", "r²SCAN+rVV10 can choose the wrong magnetic order, or give one to a crystal that really has none."], "caution": "Some of these results are doubtful; see the notes after them.", "structure": {"cell": {"a": 8.016, "c": 23.132}, "sites": [["Rb", "9d", 0.5, 0, 0.5], ["Dy", "9e", 0.5, 0, 0], ["Np", "3a", 0, 0, 0], ["S", "6c", 0, 0, 0.2695], ["S", "18h", 0.1645, 0.8355, 0.0631]], "relaxed_in": "r²SCAN+rVV10", "before_relaxation": {"source": "a calculated one from the Alexandria database", "space_group": "R-3m", "cell": {"a": 8.092, "c": 23.432}, "sites": [["Rb", "9d", 0.5, 0, 0.5], ["Dy", "9e", 0.5, 0, 0], ["Np", "3a", 0, 0, 0], ["S", "6c", 0, 0, 0.27], ["S", "18h", 0.1638, 0.8362, 0.062]]}}, "values": {"formation_energy_eV_per_atom": -2.11, "energy_above_hull_meV_per_atom": 4, "band_gap_eV": 1.5, "gap_is_direct": false, "least_direct_gap_eV": 1.61, "density_g_per_cm3": 4.79, "volume_Å3_per_atom": 28.61, "magnetic_order_without_4f_moments": "antiferromagnetic", "kind_of_order_is_decided_in_this_method": false, "net_moment_without_4f_moments_μB_per_formula_unit": 0.0, "formation_energy_with_spin_orbit_eV_per_atom": -2.109, "band_gap_with_spin_orbit_eV": 1.33, "dimensions_of_bonding": 3, "is_polar": false, "nearest_neighbours_Å": {"Np–S": 2.71, "Dy–S": 2.75, "Rb–S": 3.32}, "neighbours": {"Rb": "6 S at 3.32 Å", "Dy": "6 S at 2.75 Å [DyS₆ octahedron, angles 85 to 95°]", "Np": "6 S at 2.71 Å [NpS₆ octahedron, angles 86 to 94°]", "S1": "3 Dy at 2.75 Å and 3 Rb at 3.32 Å", "S2": "1 Np at 2.71 Å, 2 Dy at 2.75 Å and 2 Rb at 3.32 Å"}, "lowest_mixture_of_other_formulas": [{"formula": "RbDyS2", "space_group": "R-3m", "share_of_atoms": 0.764, "formation_energy_eV_per_atom": -2.178, "structure_is_from": "the Materials Project"}, {"formula": "Np3S5", "space_group": "Pnma", "share_of_atoms": 0.13, "formation_energy_eV_per_atom": -2.07, "structure_is_from": "the Materials Project"}, {"formula": "RbNp2S6", "space_group": "Immm", "share_of_atoms": 0.08, "formation_energy_eV_per_atom": -1.56, "structure_is_from": "OQMD"}, {"formula": "Dy6S11", "space_group": "P1", "share_of_atoms": 0.025, "formation_energy_eV_per_atom": -2.172, "structure_is_by_analogy": true}], "energy_above_that_mixture_meV_per_atom": 4}, "notes_on_the_results": {"notes": ["Through its 6 S, Dy shares edges with 4 Dy and 2 Np. Through its 6 S, Np shares edges with 6 Dy. That count leaves out Rb.", "The formation energy is relative to bcc Rb, hcp Dy (with weak ferromagnetic 5d moments in r²SCAN+rVV10; another order or stacking of that metal may lie slightly lower), α-Np and orthorhombic S₈.", "Formation energies here have false steps from one lanthanide to the next. The energy above the hull mostly cancels these steps. These calculations overstate the lanthanides' contraction. In our r²SCAN tests against measured cells, insulators' volumes were typically 2% too large with Pr or Nd and 1 to 2% too small with Dy to Tm, against 0.5% too large with Y, La or Lu.", "The magnetic order is undecided, since the states that were compared may fill their orbitals differently.", "Its gap is called direct or indirect in the zone of the magnetic cell, which is twice as large as the crystal's primitive cell and folds its bands. r²SCAN puts the filled 5f levels of neptunium too high and the empty ones too low, so the real gap may be much wider than r²SCAN's.", "The earlier builds can't add it with PAW files that hold 4f electrons in the core. The runs started from the ground state's moments, but not from its filling of the f orbitals, and may have ended in another. The two runs' gaps are 1.41 eV with the coupling and 1.58 eV without it, and the gap that is given adds that change to the ground state's own. The run with the coupling was started afresh, and also from the state without it. The starts ended within 0.1 meV per atom of each other, and the first is given."]}, "run_times": {"relaxation_and_ground_state": ["The learned potential PET-OMat, first guess at the structure, which DFT may not use (15 atoms): 9 s on 4 vCPUs (AMD EPYC).", "Our DFT code, r²SCAN+rVV10 single point, 2 runs (15 atoms, spin-polarised): 32 s (25 k-points) and 40 s (3×3×3 k-mesh, light settings) on 4 vCPUs.", "Our DFT code, r²SCAN+rVV10 single point, 12 runs (spin-polarised): from 10 s (15 atoms, 108 k-points, light settings) to 3.7 min (15 atoms, 96 k-points) on 16 vCPUs, summing to 17 min.", "Our DFT code, r²SCAN+rVV10 relaxation, 3 runs (spin-polarised): from 79 s (15 atoms, 24 k-points, 6 steps) to 2.6 min (30 atoms, 15 k-points, 4 steps) on 16 vCPUs, summing to 5.8 min.", "Our DFT code, r²SCAN+rVV10 single point with band energies, 2 runs (30 atoms, 64 k-points, spin-polarised): 2.6 min (bands at 43 k-points) and 3.8 min (bands at 42 k-points) on 16 vCPUs (Intel Xeon).", "Our DFT code, r²SCAN+rVV10 single point with band energies (30 atoms, 15 k-points, bands at 9 k-points, spin-polarised): 2.7 min on 16 vCPUs (Intel Xeon).", "Our DFT code, r²SCAN+rVV10+SOC single point with band energies, 2 runs (30 atoms, 15 k-points, bands at 9 k-points, with a search for the band edges over many further k-points): 2.7 min and 3.0 min (after an SCF without the coupling) on 16 vCPUs (Intel Xeon).", "Together these used 10 vCPU-hours."]}}